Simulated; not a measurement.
{"formula": "C10H6AgNO2", "space_group": "C2/c", "property": "spin–orbit splittings at the band edges", "method": {"name": "r²SCAN with spin–orbit coupling", "program": "dft", "known_error": "In our tests on 11 semiconductors with no atom heavier than tellurium, r²SCAN's split-off energies were typically 5% under the measured ones (in Carrier and Wei, arXiv:cond-mat/0403409), while its gaps are usually too narrow, and its spin splittings have had only one test against measurement (Sakano et al., arXiv:1205.3005)."}, "notes": ["The bands, and so the gap, were made self-consistent with spin–orbit coupling, with no atom moved.", "The crystal has an inversion, which with time reversal keeps every level twofold, so no band's spins are split.", "Coordinates of k are in the reciprocal axes of the conventional cell.", "The remaining notes are on the crystal's structure and ground state.", "r²SCAN+rVV10 puts Cu's and Ag's filled d levels too high, so such a compound's gap is typically 0.6 to 1.1 eV too narrow, and can close."], "structure": {"cell": {"a": 12.835, "b": 14.224, "c": 9.108, "beta": 106.2}, "sites": [["Ag", "8f", 0.0201, 0.0875, 0.4413], ["C", "8f", 0.0336, 0.3, 0.5381], ["C", "8f", 0.0609, 0.3946, 0.5722], ["C", "8f", 0.1296, 0.4382, 0.5028], ["C", "8f", 0.141, 0.0792, 0.8514], ["C", "8f", 0.1414, 0.2904, 0.3741], ["C", "8f", 0.1721, 0.3867, 0.4009], ["C", "8f", 0.1853, 0.2376, 0.2743], ["C", "8f", 0.2151, 0.1253, 0.7714], ["C", "8f", 0.245, 0.221, 0.7965], ["C", "8f", 0.244, 0.4271, 0.3271], ["O", "8f", 0.1063, 0.1291, 0.942], ["O", "8f", 0.1214, 0.007, 0.324], ["N", "8f", 0.0714, 0.2491, 0.4429], ["H", "8f", 0.0219, 0.2639, 0.9101], ["H", "8f", 0.0271, 0.4322, 0.6516], ["H", "8f", 0.1523, 0.5112, 0.5257], ["H", "8f", 0.1633, 0.1639, 0.256], ["H", "8f", 0.2118, 0.2617, 0.8734], ["H", "8f", 0.2331, -0.0005, 0.6533]], "relaxed_in": "r²SCAN+rVV10", "starting_structure": "a measured one from the Crystallography Open Database"}, "values": {"r²SCAN_gap_without_the_coupling_eV": 1.8, "r²SCAN_gap_with_the_coupling_eV": 1.77, "valence_top_at": "zone-boundary point k = (0, 1, 0)", "conduction_bottom_at": "Γ", "valence_spin_splitting_meV": 0, "valence_spin_splitting_coefficient_α_eV_Å": 0, "conduction_spin_splitting_meV": 0, "conduction_spin_splitting_coefficient_α_eV_Å": 0}, "ground_state": {"method": "r²SCAN+rVV10", "program": "dft", "energy_above_hull_meV_per_atom": 230, "magnetic_order": "none"}, "notes_on_the_results": {"notes": ["Without the coupling, neither edge is a threefold level that lies clear of the other bands, so no split-off energy is given.", "The remaining notes are on the crystal's structure and ground state.", "Its volume ends 6% smaller than in the measured structure from which it began. The calculation leaves out thermal and zero-point expansion."]}, "run_times": {"this_property": ["r²SCAN single point, 2 runs (80 atoms): 11 s (12 k-points) and 22 s (60 k-points) on 16 vCPUs (AMD EPYC).", "r²SCAN single point with band energies, 2 runs (80 atoms, 12 k-points): 14 s (bands at 20 k-points) and 31 s (bands at 58 k-points) on 16 vCPUs (AMD EPYC).", "r²SCAN+SOC single point with band energies (80 atoms, 12 k-points, with a search for the band edges over many further k-points): 39 s on 16 vCPUs (AMD EPYC).", "Together these used 31 vCPU-minutes."]}}